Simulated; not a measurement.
{"formula": "Na2Ir(OH)6", "space_group": "P-1", "property": "magnetic ordering temperature, exchange couplings and magnons", "method": {"name": "r²SCAN+rVV10 fit to collinear orders' energies, with a classical Monte Carlo", "program": "The DFT code and UppASD 6.0.2", "known_error": "On insulators in our tests, it came within a quarter of the measured ordering temperature for 8 of 17, and was mostly too high."}, "notes": ["The couplings are from the energies of collinear orders, with the relaxed crystal held. 17 runs were made, in cells of up to 60 atoms. The k-meshes have 36 to 72 points.", "The magnons are from linear spin-wave theory without anisotropy.", "The Curie–Weiss temperature is much rougher than an ordering temperature, and can have the wrong sign where couplings compete.", "A coupling's neighbours are the number of such pairs that an atom of its first site has, on average.", "With the same couplings, quantum spins S would have mean-field and Curie–Weiss temperatures (S + 1)/S times as large as these classical ones.", "The values leave out spin–orbit coupling.", "The remaining notes are on the crystal's structure and ground state.", "Without a U, the gap in r²SCAN+rVV10 of a compound with moments on an open d shell can be several times too narrow.", "The magnetic orders were compared without spin–orbit coupling, which is strong on Ir, and can change which is lowest.", "r²SCAN+rVV10 can choose the wrong magnetic order, or give one to a crystal that really has none."], "values": {"neel_temperature_K": 3.4, "mean_field_temperature_K": 5.4, "curie_weiss_temperature_K": -4.1, "model_keeps_the_order": true, "magnon_bandwidth_meV": 3.3, "fastest_magnon_speed_km_per_s": 1.8, "slowest_magnon_speed_km_per_s": 0.36, "mean_spins_with_what_they_induce_μB": {"Ir": 1.0}, "chief_couplings": [{"pair": "Ir–Ir", "distance_Å": 5.64, "neighbours": 2, "spins": "opposed", "J_meV": -0.41}, {"pair": "Ir–Ir", "distance_Å": 5.71, "neighbours": 2, "spins": "parallel", "J_meV": 0.11}, {"pair": "Ir–Ir", "distance_Å": 5.73, "neighbours": 2, "spins": "opposed", "J_meV": -0.06}, {"pair": "Ir–Ir", "distance_Å": 5.76, "neighbours": 2, "spins": "opposed", "J_meV": -0.22}, {"pair": "Ir–Ir", "distance_Å": 5.76, "neighbours": 2, "spins": "opposed", "J_meV": 0.07}, {"pair": "Ir–Ir", "distance_Å": 5.79, "neighbours": 2, "spins": "parallel", "J_meV": -0.03}]}, "structure": {"cell": {"a": 5.643, "b": 5.706, "c": 5.725, "alpha": 60.53, "beta": 61.25, "gamma": 60.99}, "sites": [["Na", "2i", 0.3362, 0.3307, 0.3349], ["Ir", "1a", 0, 0, 0], ["O", "2i", 0.0915, 0.3632, 0.7871], ["O", "2i", 0.2076, 0.9185, 0.6259], ["O", "2i", 0.3733, 0.7912, 0.0753], ["H", "2i", 0.1078, 0.8244, 0.6208], ["H", "2i", 0.1738, 0.3811, 0.8895], ["H", "2i", 0.3749, 0.8598, 0.1991]], "relaxed_in": "r²SCAN+rVV10", "starting_structure": "a calculated one from the Open Quantum Materials Database"}, "ground_state": {"method": "r²SCAN+rVV10", "program": "dft", "energy_above_hull_meV_per_atom": 21, "magnetic_order": "antiferromagnetic"}, "notes_on_the_results": {"notes": ["They are fitted to E = −Σ J e·e over pairs of unit vectors, so a positive J favours parallel spins. There are 7 couplings, out to 8.1 Å, which take in those of longer bonds. Of the couplings, 1 is too small to tell from none, and taken as none. The fit misses the energies by 0.01 meV per spin, where those energies span 1.4 meV per spin.", "All of one atom's couplings add up to: Ir +1.39 meV. In such a sum each counts as positive where it favours this order. In the model, parallel spins lie 1.2 meV per spin above this order, with the structure held.", "In the model this order is stable against every small turn, so no spiral, canting or other order lies lower.", "The remaining notes are on the crystal's structure and ground state.", "The crystal's relaxation began in space group R-3 with 15 atoms in the primitive cell, and didn't keep that symmetry."]}, "run_times": {"this_property": ["r²SCAN+rVV10 single point, 17 runs (spin-polarised): from 10 s (30 atoms, 72 k-points) to 34 s (60 atoms, 45 k-points) on 16 vCPUs (AMD EPYC), summing to 5.9 min.", "UppASD, classical Heisenberg Monte Carlo temperature scan with the model's ground state and spin waves (2 spins and 12 couplings per cell, supercells of some thousands of spins): 23 s on 16 vCPUs (AMD EPYC).", "Together these used 1.7 vCPU-hours."]}}